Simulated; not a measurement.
{"formula": "C12H14N2O5", "space_group": "P-1", "property": "electric field gradients and quadrupole couplings", "method": {"name": "r²SCAN+rVV10", "program": "dft", "known_error": "In our tests on 74 crystals, 83 quadrupole couplings of various elements lay typically 10% from the measured ones, and within 25% four times in five, though small ones can be far off."}, "notes": ["The gradients are for atoms at rest. Vzz is the tensor's principal value of largest size. A coupling is the size of eQVzz/h, for the isotope's tabulated quadrupole moment Q (Stone, IAEA, INDC(NDS)-0833, 2021). A site's number counts its element's sites in the structure's order.", "Our tests had no ²H, and no ¹⁴N in a molecule. Where water or a CH₃, NH₃ or NH₄ group turns, a measured coupling is an average, and can be far smaller.", "The remaining notes are on the crystal's structure and ground state.", "The gap in r²SCAN+rVV10 is typically 20 to 30% too narrow, by our tests."], "caution": "Some of these results are doubtful; see the notes after them.", "structure": {"cell": {"a": 8.005, "b": 8.739, "c": 9.494, "alpha": 88.34, "beta": 72.91, "gamma": 65.9}, "sites": [["C", "2i", 0.0038, 0.2299, 0.306], ["C", "2i", 0.0622, 0.3762, 0.2684], ["C", "2i", 0.1369, 0.1034, 0.5837], ["C", "2i", 0.2148, 0.0262, 0.4397], ["C", "2i", 0.2308, 0.02, 0.6836], ["C", "2i", 0.2732, 0.961, 0.0476], ["C", "2i", 0.2857, 0.9579, 0.1989], ["C", "2i", 0.3789, 0.8737, 0.3976], ["C", "2i", 0.3959, 0.8673, 0.6412], ["C", "2i", 0.434, 0.3203, 0.8374], ["C", "2i", 0.474, 0.7904, 0.4968], ["C", "2i", 0.498, 0.5405, 0.1675], ["H", "2i", -0.0129, 0.6279, 0.1238], ["H", "2i", 0.0122, 0.2231, 0.6177], ["H", "2i", 0.0569, 0.7882, 0.7776], ["H", "2i", 0.1092, 0.7366, 0.5876], ["H", "2i", 0.1418, 0.6465, 0.9901], ["H", "2i", 0.183, 0.8979, 0.0377], ["H", "2i", 0.1738, 0.078, 0.7967], ["H", "2i", 0.2084, 0.0905, 0.0215], ["H", "2i", 0.2826, 0.4768, 0.2272], ["H", "2i", 0.3123, 0.364, 0.7935], ["H", "2i", 0.4146, 0.8916, 0.9673], ["H", "2i", 0.3802, 0.3017, 0.9535], ["H", "2i", 0.3954, 0.3252, 0.5373], ["H", "2i", 0.4658, 0.8073, 0.7222], ["O", "2i", 0.003, 0.6899, 0.0374], ["O", "2i", 0.0709, 0.4807, 0.7111], ["O", "2i", 0.2411, 0.3386, 0.2176], ["O", "2i", 0.3179, 0.5819, 0.2386], ["O", "2i", 0.3868, 0.6, 0.8946], ["N", "2i", 0.1611, 0.0735, 0.3132], ["N", "2i", 0.4194, 0.8366, 0.2468]], "relaxed_in": "r²SCAN+rVV10", "starting_structure": "a measured one from the Crystallography Open Database"}, "values": {"sites": {"C1": {"Vzz_1e21_V_per_m2": 3.77, "asymmetry": 0.18}, "C2": {"Vzz_1e21_V_per_m2": 3.71, "asymmetry": 0.22}, "C3": {"Vzz_1e21_V_per_m2": 2.51, "asymmetry": 0.42}, "C4": {"Vzz_1e21_V_per_m2": -2.62, "asymmetry": 0.41}, "C5": {"Vzz_1e21_V_per_m2": 2.97, "asymmetry": 0.16}, "C6": {"Vzz_1e21_V_per_m2": 1.65, "asymmetry": 0.55}, "C7": {"Vzz_1e21_V_per_m2": -2.27, "asymmetry": 0.47}, "C8": {"Vzz_1e21_V_per_m2": -2.67, "asymmetry": 0.39}, "C9": {"Vzz_1e21_V_per_m2": 3.08, "asymmetry": 0.16}, "C10": {"Vzz_1e21_V_per_m2": 3.83, "asymmetry": 0.35}, "C11": {"Vzz_1e21_V_per_m2": 2.47, "asymmetry": 0.44}, "C12": {"Vzz_1e21_V_per_m2": 3.81, "asymmetry": 0.55}, "H1": {"Vzz_1e21_V_per_m2": 3.67, "asymmetry": 0.14, "isotope": "2H", "quadrupole_coupling_size_MHz": 0.254, "highest_NQR_line_MHz": 0.199}, "H2": {"Vzz_1e21_V_per_m2": 2.83, "asymmetry": 0.08, "isotope": "2H", "quadrupole_coupling_size_MHz": 0.196, "highest_NQR_line_MHz": 0.15}, "H3": {"Vzz_1e21_V_per_m2": 2.7, "asymmetry": 0.09, "isotope": "2H", "quadrupole_coupling_size_MHz": 0.187, "highest_NQR_line_MHz": 0.145}, "H4": {"Vzz_1e21_V_per_m2": 2.71, "asymmetry": 0.09, "isotope": "2H", "quadrupole_coupling_size_MHz": 0.187, "highest_NQR_line_MHz": 0.145}, "H5": {"Vzz_1e21_V_per_m2": 3.6, "asymmetry": 0.13, "isotope": "2H", "quadrupole_coupling_size_MHz": 0.249, "highest_NQR_line_MHz": 0.195}, "H6": {"Vzz_1e21_V_per_m2": 2.67, "asymmetry": 0.05, "isotope": "2H", "quadrupole_coupling_size_MHz": 0.184, "highest_NQR_line_MHz": 0.14}, "H7": {"Vzz_1e21_V_per_m2": 2.76, "asymmetry": 0.06, "isotope": "2H", "quadrupole_coupling_size_MHz": 0.191, "highest_NQR_line_MHz": 0.146}, "H8": {"Vzz_1e21_V_per_m2": 2.56, "asymmetry": 0.06, "isotope": "2H", "quadrupole_coupling_size_MHz": 0.177, "highest_NQR_line_MHz": 0.136}, "H9": {"Vzz_1e21_V_per_m2": 0.97, "asymmetry": 0.29, "isotope": "2H", "quadrupole_coupling_size_MHz": 0.067, "highest_NQR_line_MHz": 0.055}, "H10": {"Vzz_1e21_V_per_m2": 2.5, "asymmetry": 0.09, "isotope": "2H", "quadrupole_coupling_size_MHz": 0.173, "highest_NQR_line_MHz": 0.133}, "H11": {"Vzz_1e21_V_per_m2": 2.75, "asymmetry": 0.07, "isotope": "2H", "quadrupole_coupling_size_MHz": 0.19, "highest_NQR_line_MHz": 0.146}, "H12": {"Vzz_1e21_V_per_m2": 2.59, "asymmetry": 0.11, "isotope": "2H", "quadrupole_coupling_size_MHz": 0.179, "highest_NQR_line_MHz": 0.139}, "H13": {"Vzz_1e21_V_per_m2": 2.77, "asymmetry": 0.08, "isotope": "2H", "quadrupole_coupling_size_MHz": 0.192, "highest_NQR_line_MHz": 0.147}, "H14": {"Vzz_1e21_V_per_m2": 2.82, "asymmetry": 0.08, "isotope": "2H", "quadrupole_coupling_size_MHz": 0.195, "highest_NQR_line_MHz": 0.15}, "O1": {"Vzz_1e21_V_per_m2": -13.9, "asymmetry": 0.8, "isotope": "17O", "quadrupole_coupling_size_MHz": 8.6, "highest_NQR_line_MHz": 2.35}, "O2": {"Vzz_1e21_V_per_m2": -12.9, "asymmetry": 0.41, "isotope": "17O", "quadrupole_coupling_size_MHz": 8.01, "highest_NQR_line_MHz": 2.33}, "O3": {"Vzz_1e21_V_per_m2": -10.7, "asymmetry": 0.85, "isotope": "17O", "quadrupole_coupling_size_MHz": 6.6, "highest_NQR_line_MHz": 1.79}, "O4": {"Vzz_1e21_V_per_m2": 11.2, "asymmetry": 0.21, "isotope": "17O", "quadrupole_coupling_size_MHz": 6.92, "highest_NQR_line_MHz": 2.06}, "O5": {"Vzz_1e21_V_per_m2": -13.2, "asymmetry": 0.3, "isotope": "17O", "quadrupole_coupling_size_MHz": 8.18, "highest_NQR_line_MHz": 2.41}, "N1": {"Vzz_1e21_V_per_m2": -5.96, "asymmetry": 0.05, "Vzz_axis": "at 89° to its shortest bond (to C)", "isotope": "14N", "quadrupole_coupling_size_MHz": 2.95, "highest_NQR_line_MHz": 2.25}, "N2": {"Vzz_1e21_V_per_m2": -6.15, "asymmetry": 0.06, "Vzz_axis": "at 86° to its shortest bond (to C)", "isotope": "14N", "quadrupole_coupling_size_MHz": 3.04, "highest_NQR_line_MHz": 2.33}}}, "ground_state": {"method": "r²SCAN+rVV10", "program": "dft", "energy_above_hull_meV_per_atom": 157, "magnetic_order": "none"}, "notes_on_the_results": {"notes": ["By Löwdin's projections, N1's p orbital along the axis of Vzz holds 1.47 electrons, and the two across it 1.19 each on average; N2's p orbital along the axis of Vzz holds 1.48 electrons, and the two across it 1.19 each on average. These counts move charge from anions to cations, so they compare only between sites with like neighbours, and to about 0.03 electron. In our tests such counts followed large changes of a gradient, but not always those of about 10%.", "Where the asymmetry is near 1, Vzz's sign and axis say little."]}, "run_times": {"this_property": ["r²SCAN+rVV10 single point with electric field gradients (66 atoms, 80 k-points): 21 s on 16 vCPUs (AMD EPYC).", "r²SCAN+rVV10 single point (66 atoms, 80 k-points): 55 s on 16 vCPUs (Intel Xeon).", "Together these used 20 vCPU-minutes."]}}